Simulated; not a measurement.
{"formula": "BaLa2MnS5", "space_group": "I4/mcm", "property": "dielectric response", "method": {"name": "r²SCAN finite displacements for the vibrations and the Born charges, by forces and Berry phases, and HSE06 perturbation theory for the electronic permittivity, at 0 K, in its magnetic order", "program": "dft", "known_error": "In our tests of this method on magnetic insulators in which HSE06 gave a value, most of them with a U, the electronic permittivity was typically 5% from the measured one (12 crystals, whose mean errors reached 10%), and the static one typically 7% (15, many measured at room temperature, whose mean errors reached 21%)."}, "notes": ["The indices and the reflectance, at normal incidence, hold well below the gap and above the vibrations, and the polarisability is by Clausius and Mossotti's relation. A single permittivity is a mean over directions, and the single index and the reflectance follow from the mean electronic permittivity. The principal indices are listed lowest first, and the birefringence is their spread.", "Tensors have x along a and y in the plane of a and b, and a Born tensor is that of the atom at its site's listed position, with a row for each direction of the field. An element's sites are numbered in the structure's order.", "The listed frequencies are harmonic, at Γ and transverse, with each degenerate set given once. Stability away from Γ wasn't calculated.", "The remaining notes are on the crystal's structure and ground state.", "r²SCAN can choose the wrong magnetic order, or give one to a crystal that really has none."], "caution": "Some of these results are doubtful; see the notes after them.", "structure": {"cell": {"a": 8.023, "c": 13.817}, "sites": [["Ba", "4a", 0, 0, 0.25], ["La", "8h", 0.1627, 0.6627, 0], ["Mn", "4b", 0, 0.5, 0.25], ["S", "4c", 0, 0, 0], ["S", "16l", 0.1514, 0.6514, 0.3646]], "relaxed_in": "r²SCAN", "starting_structure": "a measured one from the Crystallography Open Database"}, "values": {"static_permittivity": 21.5, "electronic_permittivity": 6.08, "ionic_permittivity": 15.4, "refractive_index": 2.47, "principal_refractive_indices": [2.461, 2.469, 2.469], "birefringence": 0.008, "reflectance_below_the_gap": 0.179, "electronic_polarisability_Å3_per_formula_unit": 33.4, "static_permittivity_tensor": [[21.7, 0, 0], [0, 21.7, 0], [0, 0, 21.1]], "electronic_permittivity_tensor": [[6.1, 0, 0], [0, 6.1, 0], [0, 0, 6.06]], "born_charges_e": [{"site": "Ba", "mean": 2.85, "tensor": [[2.69, 0, 0], [0, 2.69, 0], [0, 0, 3.16]]}, {"site": "La", "mean": 4.23, "tensor": [[4.52, 0.22, 0], [0.22, 4.52, 0], [0, 0, 3.66]]}, {"site": "Mn", "mean": 1.83, "tensor": [[1.34, 0, 0], [0, 1.34, 0], [0, 0, 2.79]]}, {"site": "S1", "mean": -2.87, "tensor": [[-3.35, 0.33, 0], [-0.33, -3.35, 0], [0, 0, -1.91]]}, {"site": "S2", "mean": -2.57, "tensor": [[-2.43, -0.3, -0.3], [-0.3, -2.43, -0.3], [-0.37, -0.37, -2.84]]}], "infrared_active_frequencies_cm-1": [70, 74, 99, 125, 126, 138, 155, 158, 197, 205, 241, 355, 363], "permittivity_that_each_adds": [2.12, 0.2, 0.42, 3.98, 4.49, 0.81, 1.65, 0.01, 0.07, 0.93, 0.0, 0.33, 0.36], "other_optical_frequencies_cm-1": [58, 65, 72, 73, 89, 91, 117, 119, 119, 124, 127, 146, 147, 153, 156, 175, 189, 207, 209, 213, 331, 353, 361, 375], "highest_polar_longitudinal_frequency_cm-1": 402}, "ground_state": {"method": "r²SCAN", "program": "dft", "energy_above_hull_meV_per_atom": 0, "magnetic_order": "antiferromagnetic"}, "notes_on_the_results": {"notes": ["Perturbation theory here doesn't take r²SCAN with spin, so the electronic permittivity is HSE06's, on the same structure. The field's k-mesh was a little too coarse. So HSE06's response is corrected by half of the change that PBEsol+U shows from that mesh to a converged one, since HSE06's electronic permittivity changed by about that share in our tests. Uncorrected, the mean electronic permittivity is 5.98.", "Of the 15.4 that the ions add to the mean permittivity, 4.49 comes from the vibration at 126 cm⁻¹ (kinetic energy 67% S, 20% La and 11% Mn), 3.98 from that at 125 cm⁻¹ (84% S) and 2.12 from that at 70 cm⁻¹ (76% Ba and 12% S). The polar vibrations' mean frequency, weighted by what each adds and taken over inverse squares, is 114 cm⁻¹.", "The lowest optical vibration's kinetic energy is 92% Ba, and the highest one's 78% S and 22% Mn.", "The structure's symmetry forbids piezoelectricity.", "For comparison, the crystal was relaxed again and calculated wholly in PBEsol, with a U of 3.9 eV on Mn. Its volume there is 3.6% smaller. That gives a mean electronic permittivity of 7.33 and a static one of 23.1, with the lowest vibration at 53 cm⁻¹. That relaxation, and any run in PBEsol with phonons or Berry phases, count in this record's times, but not in its values.", "The remaining notes are on the crystal's structure and ground state.", "Without a U, the gap in r²SCAN of a compound with moments on an open d shell can be several times too narrow."]}, "run_times": {"this_property": ["r²SCAN finite-difference Γ-point phonons with their ground state (18 atoms, 32 k-points, spin-polarised): 3.9 min on 16 vCPUs (AMD EPYC).", "r²SCAN single point with Berry-phase polarisation (18 atoms, 4×4×4 k-mesh, spin-polarised): 80 s on 4 vCPUs (AMD EPYC).", "r²SCAN single point with Berry-phase polarisation, 13 runs (18 atoms, 4×4×4 k-mesh, spin-polarised): 47 s to 2.2 min each on 16 vCPUs, summing to 17 min.", "HSE06 single point (18 atoms, 16 k-points, spin-polarised): 2.3 min on 16 vCPUs (AMD EPYC).", "HSE06 DFPT permittivity and Born charges with their ground state (18 atoms, 16 k-points, spin-polarised): 19 min on 32 vCPUs (Intel Xeon).", "PBEsol+U single point, 3 runs (18 atoms, spin-polarised): from 32 s (3×3×3 k-mesh) to 93 s (5×5×5 k-mesh) on 4 vCPUs, summing to 2.6 min.", "PBEsol+U single point with band energies, 5 runs (18 atoms, 5×5×5 k-mesh, spin-polarised): from 16 s (bands at 14 k-points) to 26 s (bands at 13 k-points) on 16 vCPUs (AMD EPYC), summing to 1.8 min.", "PBEsol+U DFPT permittivity and Born charges with their ground state, 2 runs (18 atoms, spin-polarised): 58 s (16 k-points) and 5.5 min (75 k-points, 144-point k-mesh for the field's response in a reduced basis) on 16 vCPUs (AMD EPYC).", "PBEsol+U relaxation (18 atoms, 3×3×3 k-mesh, spin-polarised, 6 steps): 81 s on 4 vCPUs (AMD EPYC).", "PBEsol+U DFPT Γ-point phonons, permittivity and Born charges with their ground state (18 atoms, 75 k-points, 144-point k-mesh for the field's response in a reduced basis, spin-polarised): 19 min on 16 vCPUs (AMD EPYC).", "Together these used 24 vCPU-hours."]}}